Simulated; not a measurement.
{"formula": "Na2TlScI6", "space_group": "R3", "property": "electric field gradients and quadrupole couplings", "method": {"name": "r²SCAN+rVV10", "program": "dft", "known_error": "In our tests on 74 crystals, 83 quadrupole couplings of various elements lay typically 10% from the measured ones, and within 25% four times in five, though small ones can be far off."}, "notes": ["The gradients are for atoms at rest. Vzz is the tensor's principal value of largest size. A coupling is the size of eQVzz/h, for the isotope's tabulated quadrupole moment Q (Stone, IAEA, INDC(NDS)-0833, 2021). A site's number counts its element's sites in the structure's order.", "Spin–orbit coupling is left out, which can move the gradients at and beside Tl and I. In our tests it moved some heavy elements' by next to nothing, and Bi's in Bi₂Se₃ by over half.", "We haven't compared a gradient at Tl with measurement, so the known error doesn't cover it.", "The remaining notes are on the crystal's structure and ground state.", "The gap of a halide in r²SCAN+rVV10 is typically 25 to 35% too narrow, by our tests.", "With spin–orbit coupling a gap in r²SCAN+rVV10 is usually too narrow, so it needn't be nearer the real one than the gap without."], "values": {"sites": {"Na1": {"Vzz_1e21_V_per_m2": 0.14, "asymmetry": 0.0, "isotope": "23Na", "quadrupole_coupling_size_MHz": 0.352, "highest_NQR_line_MHz": 0.176}, "Na2": {"Vzz_1e21_V_per_m2": -0.088, "asymmetry": 0.0, "isotope": "23Na", "quadrupole_coupling_size_MHz": 0.22, "highest_NQR_line_MHz": 0.11}, "Tl": {"Vzz_1e21_V_per_m2": 1.13, "asymmetry": 0.0}, "Sc": {"Vzz_1e21_V_per_m2": -0.08, "asymmetry": 0.0, "isotope": "45Sc", "quadrupole_coupling_size_MHz": 0.425, "highest_NQR_line_MHz": 0.091}, "I1": {"Vzz_1e21_V_per_m2": 21.1, "asymmetry": 0.52, "Vzz_axis": "towards a neighbouring Sc", "isotope": "127I", "quadrupole_coupling_size_MHz": 350, "highest_NQR_line_MHz": 100}, "I2": {"Vzz_1e21_V_per_m2": 18.8, "asymmetry": 0.44, "Vzz_axis": "towards a neighbouring Sc", "isotope": "127I", "quadrupole_coupling_size_MHz": 313, "highest_NQR_line_MHz": 90.7}}}, "structure": {"cell": {"a": 7.832, "c": 21.697}, "sites": [["Na", "3a", 0, 0, 0], ["Na", "3a", 0, 0, 0.4841], ["Tl", "3a", 0, 0, 0.1807], ["Sc", "3a", 0, 0, 0.6693], ["I", "9b", -0.0007, 0.3063, 0.7437], ["I", "9b", 0.0292, 0.7197, 0.5882]], "relaxed_in": "r²SCAN+rVV10", "starting_structure": "a calculated one from the Alexandria database"}, "ground_state": {"method": "r²SCAN+rVV10", "program": "dft", "energy_above_hull_meV_per_atom": 45, "magnetic_order": "none"}, "notes_on_the_results": {"notes": ["By Löwdin's projections, I1's p orbital along the axis of Vzz holds 1.72 electrons, and the two across it 1.88 each on average; I2's p orbital along the axis of Vzz holds 1.71 electrons, and the two across it 1.86 each on average. These counts move charge from anions to cations, so they compare only between sites with like neighbours, and to about 0.03 electron. In our tests an imbalance of under 0.2 electron followed the gradient poorly."]}, "run_times": {"this_property": ["r²SCAN+rVV10 single point with electric field gradients (10 atoms, 100 k-points): 69 s on 4 vCPUs (Intel Xeon).", "r²SCAN+rVV10 single point (10 atoms, 100 k-points): 83 s on 4 vCPUs (Intel Xeon).", "Together these used 10 vCPU-minutes."]}}